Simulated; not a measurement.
{"formula": "RbNaTcO4", "space_group": "I-4", "property": "band gap", "method": {"name": "HSE06, without phonons or spin–orbit coupling", "program": "dft", "known_error": "In our one test on a magnet of a 4d or 5d metal HSE06's gap was about 2 eV wider than the measured one, and in 44 magnetic insulators of 3d metals it missed by 0.7 eV on average."}, "notes": ["The least direct gap is taken within one spin.", "An atomic sphere holds only a third to three quarters of a 4d or 5d ion's spin.", "Coordinates of k are in the reciprocal axes of the conventional cell.", "The remaining notes are on the crystal's structure and ground state.", "r²SCAN can choose the wrong magnetic order, or give one to a crystal that really has none."], "caution": "Some of these results are doubtful; see the notes after them.", "values": {"band_gap_eV": 1.63, "gap_type": "indirect", "valence_top_at": "zone-boundary point k = (0.5, 0.5, 0)", "conduction_bottom_at": "zone-boundary point k = (0, 0, 1)", "least_direct_gap_eV": 1.83, "least_direct_gap_at": "zone-boundary point k = (0, 0, 1)", "sizes_of_the_largest_moments_within_atomic_spheres_μB": {"Tc": 0.44}}, "structure": {"cell": {"a": 6.107, "c": 8.828}, "sites": [["Rb", "2a", 0, 0, 0], ["Na", "2b", 0, 0, 0.5], ["Tc", "2c", 0, 0.5, 0.25], ["O", "8g", 0.1185, 0.3007, 0.3698]], "relaxed_in": "r²SCAN", "starting_structure": "a calculated one from the Alexandria database"}, "ground_state": {"method": "r²SCAN", "program": "dft", "energy_above_hull_meV_per_atom": 88, "band_gap_eV": 0.22, "magnetic_order": "ferromagnetic", "kind_of_order_is_decided_in_this_method": false}, "notes_on_the_results": {"notes": ["Both edges belong to the majority spin.", "HSE06 can hold up moments and open a false gap in a compound of a 4d or 5d metal that is really a metal, as many ruthenates and molybdates are.", "The remaining notes are on the crystal's structure and ground state.", "The magnetic order is undecided, since the lowest states are too close to rank with confidence.", "The gap depends on the order: in r²SCAN and on the same k-points, another state, with opposed spins and no net moment, has a gap that is 0.14 eV wider."]}, "run_times": {"this_property": ["HSE06 single point (7 atoms, 4×4×4 k-mesh, spin-polarised): 22 s on 16 vCPUs (Intel Xeon).", "HSE06 single point with band energies (7 atoms, 4×4×4 k-mesh, bands at 3 k-points, spin-polarised): 22 s on 16 vCPUs (Intel Xeon).", "Together these used 12 vCPU-minutes."]}}